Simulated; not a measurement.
{"formula": "Co3Sn2", "space_group": "Pnma", "property": "surface energy and work function", "of": {"face": "(1 0 1)", "termination": "Sn, with Co2Sn at 0.62 Å beneath it as cut"}, "method": {"name": "r²SCAN on a slab", "program": "dft", "known_error": "In our r²SCAN tests on four faces of Fe and Ni, work functions were 0.25 to 1.0 eV too low, and Fe's mean surface energy matched measurement; other magnets' are untested."}, "notes": ["The slab was started in the crystal's magnetic order, and no other was tried at the face.", "The surface stress is rough: in our test on one face of a metal, it went from 0.8 to 1.9 N/m with the mesh and the thickness.", "The moments are sizes, for each element's outermost atoms, however deep those lie. Each is within a sphere whose radius is about 0.4 of its atom's shortest bond, so a change in that bond at the face changes the value by that alone.", "The cut breaks 24.9 Co–Sn (2.56 to 2.75 Å), 7.1 Co–Co (2.82 Å) and 7.1 Sn–Sn (3.13 Å) bonds per nm², for the two new faces together.", "The slab is bare and stoichiometric. A learned potential (PET-OMat) chose its cut and starting positions, from which r²SCAN relaxed it. A reconstruction may have been missed, and no other thickness was tried.", "The values leave out spin–orbit coupling.", "The remaining notes are on the crystal's structure and ground state.", "r²SCAN puts the magnetic metals Cr, Fe and Co too low in energy beside many of their compounds, so one that has been made can seem unstable, most of all where that element is among its competing phases. r²SCAN puts grey tin, the reference for Sn, about 0.1 eV per atom too far below white tin, the metal (against the real difference in Mehl et al., arXiv:2010.07168). So a metal's formation energy can be about 0.1 eV too high for each Sn atom, as our fit to measured intermetallics also finds, with a wide scatter. That changes its energy above the hull only where elemental Sn is a competing phase.", "r²SCAN can give a metal moments that are too large, or that the real one lacks, and can choose the wrong order."], "structure": {"cell": {"a": 7.166, "b": 5.12, "c": 8.333}, "sites": [["Co", "4c", 0.0877, 0.25, 0.1212], ["Co", "8d", 0.2239, 0.51, 0.8788], ["Sn", "4c", 0.3948, 0.25, 0.651], ["Sn", "4c", 0.4433, 0.25, 0.0969]], "relaxed_in": "r²SCAN", "starting_structure": "a calculated one from the Materials Project", "slab": {"atoms": 40, "thickness_A": 10.9, "surface_cell": {"a": 5.12, "b": 10.99, "gamma": 90.0}}}, "values": {"surface_energy_J_per_m2": 1.23, "work_function_eV": 4.55, "tensile_surface_stress_averaged_over_directions_N_per_m": 1.0, "outer_atoms_move_out_from_slab_middle_A": {"Sn": 0.03}, "moment_within_spheres_of_topmost_atoms_μB": {"Co": 1.77}, "their_moment_within_spheres_in_the_crystal_μB": {"Co": 1.63}}, "ground_state": {"method": "r²SCAN", "program": "dft", "energy_above_hull_meV_per_atom": 96, "magnetic_order": "ferromagnetic"}, "run_times": {"this_property": ["The learned potential PET-OMat, first guess at the structure, which DFT may not use (20 atoms): 13 s on 4 vCPUs (AMD EPYC).", "The learned potential PET-OMat, screening and relaxations of candidate slabs, 3 runs (at most 96 atoms): from 53 s (1 face) to 2.1 min (12 faces) on 16 vCPUs (Intel Xeon), summing to 4.2 min.", "r²SCAN relaxation in a fixed cell, 4 runs (40 atoms, spin-polarised, cell with vacuum): from 4.3 min (32 k-points, 8 steps) to 16 min (48 k-points, 11 steps) on 16 vCPUs, summing to 38 min.", "r²SCAN single point, 7 runs (spin-polarised): from 88 s (20 atoms, 704 k-points) to 5.1 min (40 atoms, 88 k-points, cell with vacuum) on 16 vCPUs (AMD EPYC), summing to 19 min.", "Together these used 16 vCPU-hours.", "These runs were for 4 cuts of its faces together."]}}